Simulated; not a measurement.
{"formula": "Y2FeIn3", "space_group": "P6_3/mmc", "property": "magnetic moments under pressure", "method": {"name": "r²SCAN, from cells of slightly less and more volume with the shape and atoms relaxed, at 0 K", "program": "dft", "known_error": "In our tests of r²SCAN on three strongly magnetic metals, the net moment's fall with pressure was within 12% of the measured one in two of them, but three times too small in YFe₂, and in 29 crystals whose d ln m/d ln V was 1 or more, another meta-GGA found no magnetic order in half, and typically differed by a factor of two in the rest."}, "notes": ["The remaining notes are on the crystal's structure and ground state.", "r²SCAN puts the magnetic metals Cr, Fe and Co too low in energy beside many of their compounds, so one that has been made can seem unstable, most of all where that element is among its competing phases.", "r²SCAN can give a metal moments that are too large, or that the real one lacks, and can choose the wrong order."], "caution": "Some of these results are doubtful; see the notes after them.", "structure": {"cell": {"a": 5.933, "c": 9.068}, "sites": [["Y", "4f", "1/3", "2/3", 0.0584], ["Fe", "2a", 0, 0, 0], ["In", "6h", 0.8335, 0.667, 0.25]], "relaxed_in": "r²SCAN", "starting_structure": "a guess, made by putting other elements into a known structure and scaling its cell"}, "values": {"log_moment_slope_with_log_volume": 0.48, "hydrostatic_bulk_modulus_GPa": 72.4}, "ground_state": {"method": "r²SCAN", "program": "dft", "energy_above_hull_meV_per_atom": 163, "magnetic_order": "antiferromagnetic"}, "notes_on_the_results": {"notes": ["With 2% less and more volume (steps of 0.02 in ln V), and the shape and atoms relaxed, in the same magnetic order, the pressure changes by +1.51 and −1.38 GPa, which is a bulk modulus of 72.4 GPa. Each 1% of volume changes a by 0.33% and c by 0.33%.", "The integral of the spin density's size, which is 0.63 μB per atom, changes by −0.99% when squeezed and by +0.95% when stretched, so d ln m/d ln V is 0.48.", "Its elastic constants didn't settle whether the structure is mechanically stable, and these results are for it with its symmetry kept.", "The remaining notes are on the crystal's structure and ground state.", "A non-collinear magnetic order, of which none was calculated, is likely to be lower."]}, "run_times": {"this_property": ["r²SCAN relaxation in a fixed cell, 6 runs (24 atoms, 168 k-points, spin-polarised): from 69 s (1 step) to 3.0 min (3 steps) on 16 vCPUs (Intel Xeon), summing to 13 min."]}}